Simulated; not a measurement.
{"series": "Wet etching by water, with 3 further water molecules: SiF₃ bound to a metal through O", "what_changes": "the group that leaves", "about": "These values are gathered from the members' own records, and the series may have further members that aren't given here. A pair of members is compared in the methods that have both. The methods disagree on it if two put it in opposite orders, each by more than any stated margin, and it's otherwise too close to tell if one is within that margin. Signs are counted likewise. A percentage is null where the mean size is within the margin. Agreement between methods doesn't show that they're right.", "quantities": [{"quantity": "the free-energy barrier at 25 °C, in kJ/mol, as the largest rise from the separate reactants, their complex or an intermediate", "methods_and_checks": ["Each cluster is a free molecule, whose name gives the bond that breaks after a dash, or as atoms 1 and 2 of its SMILES, and one step's rate isn't a film's etch rate. The functionals' values are def2-TZVPD single points by PySCF 2.15.1, in SMD water unless another continuum is named, on B3LYP-D4's structures, which a learned potential proposed, and with B3LYP-D4's vibrations. Any CCSD(T) is Psi4 1.11's DLPNO, with MP2's correction to the basis limit and ωB97M-V's solvation. The separate reactants are the cluster alone, and the etchant with its waters, each at 1 mol/L but for water, which is pure. Every method's barrier is along the path whose top is the lowest found by ωB97M-V, though it may start from a minimum beside that path, and every method's highest free energy is on that same path, which needn't be the lowest by the other methods. These calculations missed their check against measurements. ωB97M-V's barriers are 13 kJ/mol (17%) off on average for molecules in water, and order 49 of 53 clearly different pairs rightly, but its differences are about as far off as the measured ones are large. Against films' etch rates it's 27 kJ/mol (30%) off for Si, Ge and their compounds, and 44 (54%) too low for metals' oxides. It orders only 24 of 35 clear pairs of films rightly, and wrongly makes nitride faster than silica in dilute HF, and Ge slower than Si in H₂O₂.", "A metal starts with at most four neighbours here, fewer than it has in many solids, and so may react far more easily than its film. Its levels include its uptake of water, which is taken to be fast, so they aren't like for like with a nonmetal's. It can take up only the case's own few waters, which it shares with any second metal, so it may still have too few."], "members": [{"member": "SiF₃–OAl(OH)₂(H₂O)", "note": "Associative.", "ωB97M-V": 41.6, "PBE0-D3(BJ)": 45.1, "r²SCAN-D4": 41.4, "LC-ωPBE-D3(BJ)": 45.7, "ωB97M-V in C-PCM": 38.8}, {"member": "SiF₃–OAl(OH)₃⁻", "note": "Associative.", "ωB97M-V": 48.0, "PBE0-D3(BJ)": 51.5, "r²SCAN-D4": 43.0, "LC-ωPBE-D3(BJ)": 49.7, "ωB97M-V in C-PCM": 48.2}, {"member": "SiF₃–OGa(OH)₂(H₂O)", "note": "Associative.", "ωB97M-V": 37.9, "PBE0-D3(BJ)": 42.1, "r²SCAN-D4": 37.9, "LC-ωPBE-D3(BJ)": 41.5, "ωB97M-V in C-PCM": 39.1}, {"member": "SiF₃–OTi(OH)₃", "note": "Associative. Its record lists a doubt.", "ωB97M-V": 51.1, "PBE0-D3(BJ)": 50.7, "r²SCAN-D4": 45.4, "LC-ωPBE-D3(BJ)": 56.5, "ωB97M-V in C-PCM": 51.7}, {"member": "SiF₃–OZr(OH)₃", "note": "Associative.", "ωB97M-V": 48.7, "PBE0-D3(BJ)": 48.5, "r²SCAN-D4": 45.3, "LC-ωPBE-D3(BJ)": 46.9, "ωB97M-V in C-PCM": 46.9}, {"member": "SiF₃–OHf(OH)₃", "note": "Associative.", "ωB97M-V": 45.1, "PBE0-D3(BJ)": 48.2, "r²SCAN-D4": 44.9, "LC-ωPBE-D3(BJ)": 47.3}, {"member": "SiF₃–OSn(OH)₃", "note": "Associative.", "ωB97M-V": 40.1, "PBE0-D3(BJ)": 38.2, "r²SCAN-D4": 33.4, "LC-ωPBE-D3(BJ)": 34.1, "ωB97M-V in C-PCM": 47.5}]}, {"quantity": "the path's highest free energy above the separate reactants at 25 °C, in kJ/mol", "methods_and_checks": ["Each cluster is a free molecule, whose name gives the bond that breaks after a dash, or as atoms 1 and 2 of its SMILES, and one step's rate isn't a film's etch rate. The functionals' values are def2-TZVPD single points by PySCF 2.15.1, in SMD water unless another continuum is named, on B3LYP-D4's structures, which a learned potential proposed, and with B3LYP-D4's vibrations. Any CCSD(T) is Psi4 1.11's DLPNO, with MP2's correction to the basis limit and ωB97M-V's solvation. The separate reactants are the cluster alone, and the etchant with its waters, each at 1 mol/L but for water, which is pure. Every method's barrier is along the path whose top is the lowest found by ωB97M-V, though it may start from a minimum beside that path, and every method's highest free energy is on that same path, which needn't be the lowest by the other methods. These calculations missed their check against measurements. ωB97M-V's barriers are 13 kJ/mol (17%) off on average for molecules in water, and order 49 of 53 clearly different pairs rightly, but its differences are about as far off as the measured ones are large. Against films' etch rates it's 27 kJ/mol (30%) off for Si, Ge and their compounds, and 44 (54%) too low for metals' oxides. It orders only 24 of 35 clear pairs of films rightly, and wrongly makes nitride faster than silica in dilute HF, and Ge slower than Si in H₂O₂.", "A metal starts with at most four neighbours here, fewer than it has in many solids, and so may react far more easily than its film. Its levels include its uptake of water, which is taken to be fast, so they aren't like for like with a nonmetal's. It can take up only the case's own few waters, which it shares with any second metal, so it may still have too few."], "members": [{"member": "SiF₃–OAl(OH)₂(H₂O)", "ωB97M-V": 26.7, "PBE0-D3(BJ)": 20.4, "r²SCAN-D4": 14.3, "LC-ωPBE-D3(BJ)": 27.7, "ωB97M-V in C-PCM": 18.1}, {"member": "SiF₃–OAl(OH)₃⁻", "ωB97M-V": 48.0, "PBE0-D3(BJ)": 51.5, "r²SCAN-D4": 41.5, "LC-ωPBE-D3(BJ)": 49.7, "ωB97M-V in C-PCM": 48.2}, {"member": "SiF₃–OGa(OH)₂(H₂O)", "ωB97M-V": 23.0, "PBE0-D3(BJ)": 18.0, "r²SCAN-D4": 10.6, "LC-ωPBE-D3(BJ)": 23.7, "ωB97M-V in C-PCM": 20.4}, {"member": "SiF₃–OTi(OH)₃", "ωB97M-V": 38.2, "PBE0-D3(BJ)": 50.7, "r²SCAN-D4": 30.2, "LC-ωPBE-D3(BJ)": 47.4, "ωB97M-V in C-PCM": 41.9}, {"member": "SiF₃–OZr(OH)₃", "ωB97M-V": -2.2, "PBE0-D3(BJ)": 14.5, "r²SCAN-D4": -5.0, "LC-ωPBE-D3(BJ)": -1.9, "ωB97M-V in C-PCM": -15.6}, {"member": "SiF₃–OHf(OH)₃", "ωB97M-V": -12.1, "PBE0-D3(BJ)": 9.0, "r²SCAN-D4": -9.6, "LC-ωPBE-D3(BJ)": -8.0}, {"member": "SiF₃–OSn(OH)₃", "ωB97M-V": -9.8, "PBE0-D3(BJ)": -1.0, "r²SCAN-D4": -25.1, "LC-ωPBE-D3(BJ)": -10.1, "ωB97M-V in C-PCM": -8.1}]}, {"quantity": "the free energy of the whole reaction with the neutral reagent, between separate molecules with no explicit water at 25 °C, in kJ/mol", "methods_and_checks": ["Each cluster is a free molecule, whose name gives the bond that breaks after a dash, or as atoms 1 and 2 of its SMILES, and one step's rate isn't a film's etch rate. The functionals' values are def2-TZVPD single points by PySCF 2.15.1, in SMD water unless another continuum is named, on B3LYP-D4's structures, which a learned potential proposed, and with B3LYP-D4's vibrations. Any CCSD(T) is Psi4 1.11's DLPNO, with MP2's correction to the basis limit and ωB97M-V's solvation. The separate reactants are the cluster alone, and the etchant with its waters, each at 1 mol/L but for water, which is pure.", "Against eight measured equilibria, ωB97M-V's net reactions are 28 kJ/mol (109%) too favourable for the four in which HF replaces a borate's OH, and 6 (47%) off on average for the rest."], "members": [{"member": "SiF₃–OAl(OH)₂(H₂O)", "ωB97M-V": 27.1, "PBE0-D3(BJ)": 28.1, "r²SCAN-D4": 27.3, "LC-ωPBE-D3(BJ)": 29.3, "CCSD(T)": 28.9, "ωB97M-V in C-PCM": 28.3}, {"member": "SiF₃–OAl(OH)₃⁻", "ωB97M-V": 41.5, "PBE0-D3(BJ)": 41.9, "r²SCAN-D4": 41.4, "LC-ωPBE-D3(BJ)": 42.9, "CCSD(T)": 42.7, "ωB97M-V in C-PCM": 47.9}, {"member": "SiF₃–OGa(OH)₂(H₂O)", "ωB97M-V": 21.0, "PBE0-D3(BJ)": 21.2, "r²SCAN-D4": 20.3, "LC-ωPBE-D3(BJ)": 22.9, "CCSD(T)": 20.6, "ωB97M-V in C-PCM": 20.9}, {"member": "SiF₃–OTi(OH)₃", "ωB97M-V": 16.9, "PBE0-D3(BJ)": 17.5, "r²SCAN-D4": 14.9, "LC-ωPBE-D3(BJ)": 19.3, "CCSD(T)": 18.6, "ωB97M-V in C-PCM": 15.9}, {"member": "SiF₃–OZr(OH)₃", "ωB97M-V": 25.9, "PBE0-D3(BJ)": 25.8, "r²SCAN-D4": 23.3, "LC-ωPBE-D3(BJ)": 28.2, "CCSD(T)": 27.8, "ωB97M-V in C-PCM": 22.2}, {"member": "SiF₃–OHf(OH)₃", "ωB97M-V": 28.6, "PBE0-D3(BJ)": 28.3, "r²SCAN-D4": 26.3, "LC-ωPBE-D3(BJ)": 30.6, "CCSD(T)": 29.7, "ωB97M-V in C-PCM": 24.9}, {"member": "SiF₃–OSn(OH)₃", "ωB97M-V": 1.3, "PBE0-D3(BJ)": 0.8, "r²SCAN-D4": -1.2, "LC-ωPBE-D3(BJ)": 3.6, "CCSD(T)": 1.5, "ωB97M-V in C-PCM": -0.1}], "agreement": {"margin": 4.0, "all methods": {"on_each_member's_sign": {"agree": 6, "disagree": 0, "too_close_to_tell": 1}, "on_each_pair's_order": {"agree": 15, "disagree": 0, "too_close_to_tell": 6}}, "PBE0-D3(BJ) against ωB97M-V": {"on_each_member's_sign": {"agree": 6, "disagree": 0, "too_close_to_tell": 1}, "on_each_pair's_order": {"agree": 17, "disagree": 0, "too_close_to_tell": 4}, "mean_difference": 0.186, "mean_absolute_difference_as_percent_of_the_mean_size": 1.9, "mean_absolute_difference_in_changes_between_members_as_percent_of_their_mean_size": 4.5}, "r²SCAN-D4 against ωB97M-V": {"on_each_member's_sign": {"agree": 6, "disagree": 0, "too_close_to_tell": 1}, "on_each_pair's_order": {"agree": 17, "disagree": 0, "too_close_to_tell": 4}, "mean_difference": -1.43, "mean_absolute_difference_as_percent_of_the_mean_size": 6.4, "mean_absolute_difference_in_changes_between_members_as_percent_of_their_mean_size": 9.9}, "LC-ωPBE-D3(BJ) against ωB97M-V": {"on_each_member's_sign": {"agree": 6, "disagree": 0, "too_close_to_tell": 1}, "on_each_pair's_order": {"agree": 17, "disagree": 0, "too_close_to_tell": 4}, "mean_difference": 2.07, "mean_absolute_difference_as_percent_of_the_mean_size": 8.9, "mean_absolute_difference_in_changes_between_members_as_percent_of_their_mean_size": 2.7}, "CCSD(T) against ωB97M-V": {"on_each_member's_sign": {"agree": 6, "disagree": 0, "too_close_to_tell": 1}, "on_each_pair's_order": {"agree": 17, "disagree": 0, "too_close_to_tell": 4}, "mean_difference": 1.07, "mean_absolute_difference_as_percent_of_the_mean_size": 5.1, "mean_absolute_difference_in_changes_between_members_as_percent_of_their_mean_size": 7.1}, "ωB97M-V in C-PCM against ωB97M-V": {"on_each_member's_sign": {"agree": 6, "disagree": 0, "too_close_to_tell": 1}, "on_each_pair's_order": {"agree": 16, "disagree": 0, "too_close_to_tell": 5}, "mean_difference": -0.329, "mean_absolute_difference_as_percent_of_the_mean_size": 10.8, "mean_absolute_difference_in_changes_between_members_as_percent_of_their_mean_size": 27.6}}}]}